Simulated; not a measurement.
{"formula": "Ti2VAl2", "space_group": "Amm2", "property": "electric field gradients and quadrupole couplings", "method": {"name": "r²SCAN", "program": "dft", "known_error": "In our tests on 74 crystals, none a known magnet or with a U, 83 quadrupole couplings lay typically 10% from the measured ones, but small ones can be far off, and in four salts with nearly degenerate d orbitals Fe's Mössbauer splittings were mostly 1.6 to 3 times too large."}, "notes": ["The gradients are for atoms at rest. Vzz is the tensor's principal value of largest size. A coupling is the size of eQVzz/h, for the isotope's tabulated quadrupole moment Q (Stone, IAEA, INDC(NDS)-0833, 2021). A site's number counts its element's sites in the structure's order.", "The gradients are those of the magnetic state, whose order, uneven filling of the orbitals or slight distortion can give a site a gradient or an asymmetry that the structure's symmetry forbids. Where it makes a site's atoms differ, the largest is given. An NQR line leaves out the hyperfine field of that order, which would split it.", "The remaining notes are on the crystal's structure and ground state.", "r²SCAN can give a metal moments that are too large, or that the real one lacks, and can choose the wrong order."], "caution": "Some of these results are doubtful; see the notes after them.", "structure": {"cell": {"a": 2.68, "b": 4.346, "c": 13.415}, "sites": [["Ti", "2a", 0, 0, 0], ["Ti", "2a", 0, 0, 0.2004], ["V", "2a", 0, 0, 0.3956], ["Al", "2b", 0.5, 0, 0.5903], ["Al", "2b", 0.5, 0, 0.8095]], "relaxed_in": "r²SCAN", "starting_structure": "a calculated one from the Alexandria database"}, "values": {"sites": {"Ti1": {"Vzz_1e21_V_per_m2": 0.16, "asymmetry": 0.03, "isotope": "49Ti", "quadrupole_coupling_size_MHz": 0.931, "highest_NQR_line_MHz": 0.199}, "Ti2": {"Vzz_1e21_V_per_m2": 1.92, "asymmetry": 0.28, "isotope": "49Ti", "quadrupole_coupling_size_MHz": 11.5, "highest_NQR_line_MHz": 2.44}, "V": {"Vzz_1e21_V_per_m2": 0.96, "asymmetry": 0.25, "isotope": "51V", "quadrupole_coupling_size_MHz": 1.2, "highest_NQR_line_MHz": 0.256}, "Al1": {"Vzz_1e21_V_per_m2": -2.07, "asymmetry": 0.22, "Vzz_axis": "along b", "isotope": "27Al", "quadrupole_coupling_size_MHz": 7.33, "highest_NQR_line_MHz": 2.18}, "Al2": {"Vzz_1e21_V_per_m2": -1.63, "asymmetry": 0.14, "Vzz_axis": "along b", "isotope": "27Al", "quadrupole_coupling_size_MHz": 5.77, "highest_NQR_line_MHz": 1.72}}}, "ground_state": {"method": "r²SCAN", "program": "dft", "energy_above_hull_meV_per_atom": 84, "magnetic_order": "antiferromagnetic"}, "notes_on_the_results": {"notes": ["By Löwdin's projections, Al1's p orbital along the axis of Vzz holds 0.99 electrons, and the two across it 0.80 each on average; Al2's p orbital along the axis of Vzz holds 0.98 electrons, and the two across it 0.80 each on average. These counts move charge from anions to cations, so they compare only between sites with like neighbours, and to about 0.03 electron. In our tests an imbalance of under 0.2 electron followed the gradient poorly.", "At Ti1, Ti2 and V, a coarser mesh of k-points may change the gradient by up to a quarter, or by 0.04 × 10²¹ V/m² where it is small."]}, "run_times": {"this_property": ["r²SCAN single point with electric field gradients, 2 runs (10 atoms, spin-polarised): 35 s (1,200 k-points) and 73 s (2,700 k-points) on 16 vCPUs (AMD EPYC).", "r²SCAN single point (10 atoms, 576 k-points, spin-polarised): 29 s on 16 vCPUs (AMD EPYC).", "Together these used 37 vCPU-minutes."]}}